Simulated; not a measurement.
{"formula": "Cs2KNa2ReO6", "space_group": "C2/m", "property": "relaxed structure and formation energy", "method": {"name": "r²SCAN", "program": "dft", "known_error": "On oxides and halides in our tests, it missed measured formation enthalpies by 0.07 eV per atom and volumes by 1% on average. Its competing phases and elements may have used any of our builds. Put on one zero, their energies agreed within 0.13 meV per atom in nine of ten, but about one magnetic run in fifty ended in another state."}, "notes": ["A learned potential took the relaxation's first steps, and DFT finished it. No distortion of lower symmetry was looked for, except any that an order of spins or orbitals brings, so the crystal may be unstable against one.", "The values with spin–orbit coupling rest on a further run, with no atom moved. All the others leave it out.", "The hull is built from a list of measured and predicted phases of these elements, in the same method. Most of those were relaxed by a learned potential and then loosely by DFT, which in a few left the potential's cell as it was.", "In our tests the cohesive energies of 22 transition metals missed by 0.4 eV per atom on average, and a compound carries its elements' errors in proportion.", "A label such as O1 counts that element's sites, in the structure's order.", "Our list of phases has no other structure of this formula, so none was compared.", "The gap in r²SCAN is typically 20 to 30% too narrow, by our tests."], "structure": {"cell": {"a": 6.565, "b": 12.554, "c": 5.696, "beta": 107.75}, "sites": [["Cs", "4g", 0, 0.177, 0], ["K", "2c", 0, 0, 0.5], ["Na", "4h", 0, 0.3891, 0.5], ["Re", "2b", 0, 0.5, 0], ["O", "4i", 0.3092, 0, 0.1927], ["O", "8j", 0.1648, 0.3934, 0.2082]], "relaxed_in": "r²SCAN", "before_relaxation": {"source": "a calculated one from the Open Quantum Materials Database", "space_group": "C2/m", "cell": {"a": 6.599, "b": 12.241, "c": 5.709, "beta": 108.59}, "sites": [["Cs", "4g", 0, 0.1763, 0], ["K", "2c", 0, 0, 0.5], ["Na", "4h", 0, 0.3837, 0.5], ["Re", "2b", 0, 0.5, 0], ["O", "4i", 0.3088, 0, 0.1932], ["O", "8j", 0.1684, 0.3891, 0.2126]]}}, "values": {"formation_energy_eV_per_atom": -1.792, "energy_above_hull_meV_per_atom": 48, "cohesive_energy_eV_per_atom": 4.2, "band_gap_eV": 2.62, "gap_is_direct": false, "least_direct_gap_eV": 2.7, "density_g_per_cm3": 4.7, "volume_Å3_per_atom": 18.63, "magnetic_order": "none", "formation_energy_with_spin_orbit_eV_per_atom": -1.786, "band_gap_with_spin_orbit_eV": 2.57, "least_direct_gap_with_spin_orbit_eV": 2.66, "dimensions_of_bonding": 3, "is_polar": false, "nearest_neighbours_Å": {"Re–O": 1.89, "Na–O": 2.24, "K–O": 2.68, "Cs–O": 2.94}, "neighbours": {"Cs": "6 O (2 at 2.94, 2 at 2.98 and 2 at 3.03 Å)", "K": "6 O (4 at 2.68 and 2 at 3.06 Å)", "Na": "4 O (2 at 2.24 and 2 at 2.29 Å) [NaO₄, with angles of 72, 105, 106 and 177°]", "Re": "6 O (4 at 1.89 and 2 at 1.90 Å) [ReO₆ octahedron]", "O1": "1 Re at 1.90 Å, 2 Na at 2.29 Å, 2 Cs at 2.98 Å and 1 K at 3.06 Å", "O2": "1 Re at 1.89 Å, 1 Na at 2.24 Å, 1 K at 2.68 Å and 2 Cs at 2.94 and 3.03 Å"}, "shortest_distances_of_other_pairs_Å": {"Na–Na": 2.78, "Na–Re": 3.17, "K–Na": 3.57, "Cs–K": 3.61, "K–Re": 3.63, "Cs–Na": 3.73, "Cs–Cs": 3.76, "Cs–Re": 3.96}, "lowest_mixture_of_other_formulas": [{"formula": "Cs3ReO5", "space_group": "Cmcm", "share_of_atoms": 0.5, "formation_energy_eV_per_atom": -1.981, "structure_is_by_analogy": true}, {"formula": "K5ReO6", "space_group": "C2/m", "share_of_atoms": 0.2, "formation_energy_eV_per_atom": -1.845, "structure_is_by_analogy": true}, {"formula": "Na2O", "space_group": "Fm-3m", "share_of_atoms": 0.167, "formation_energy_eV_per_atom": -1.356, "structure_is_from": "the Materials Project"}, {"formula": "Na5ReO6", "space_group": "C2/m", "share_of_atoms": 0.133, "formation_energy_eV_per_atom": -1.912, "structure_is_from": "the Materials Project"}], "energy_above_that_mixture_meV_per_atom": 48}, "notes_on_the_results": {"notes": ["Through its 4 O, Na shares edges with 1 Na and 2 Re. Through its 6 O, Re shares edges with 4 Na. That count leaves out Cs and K.", "The formation energy is relative to bcc Cs, bcc K, bcc Na, hcp Re and O₂ molecules.", "No moments survive from a start with parallel spins.", "The band gap is indirect, from the zone-boundary point k = (0, 0, 0.5) to Γ. The least direct gap lies at Γ. Here k is in the reciprocal axes of the conventional cell."]}, "run_times": {"relaxation_and_ground_state": ["The learned potential PET-MAD, first guess at the structure, which DFT may not use (12 atoms): 11 s on 4 vCPUs (AMD EPYC).", "r²SCAN single point, 3 runs (12 atoms): from 6 s (24 k-points) to 28 s (192 k-points) on 4 vCPUs (Intel Xeon), summing to 52 s.", "r²SCAN relaxation (12 atoms, 48 k-points, 5 steps): 20 s on 4 vCPUs (Intel Xeon).", "r²SCAN single point with band energies (12 atoms, 40 k-points, bands at 96 k-points): 10 s on 16 vCPUs (Intel Xeon).", "r²SCAN single point with band energies (12 atoms, 40 k-points, bands at 20 k-points): 11 s on 4 vCPUs (Intel Xeon).", "r²SCAN+SOC single point with band energies (12 atoms, 24 k-points, bands at 10 k-points): 7 s on 16 vCPUs (Intel Xeon).", "Together these used 11 vCPU-minutes."]}}